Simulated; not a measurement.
{"formula": "HfTiInC", "space_group": "P-3m1", "property": "relaxed structure and formation energy", "method": {"name": "r²SCAN", "program": "dft", "known_error": "On alloys and other crystals with few anions or none in our tests, it missed measured formation enthalpies by 0.05 eV per atom and volumes by 1.5% on average. Its competing phases and elements may have used any of our builds. Put on one zero, their energies agreed within 0.13 meV per atom in nine of ten, but about one magnetic run in fifty ended in another state."}, "notes": ["A learned potential took the relaxation's first steps, and DFT finished it. No distortion of lower symmetry was looked for, except any that an order of spins or orbitals brings, so the crystal may be unstable against one.", "The values with spin–orbit coupling rest on a further run, with no atom moved. All the others leave it out.", "The hull is built from a list of measured and predicted phases of these elements, in the same method. Most of those were relaxed by a learned potential and then loosely by DFT, which in a few left the potential's cell as it was.", "In our tests the cohesive energies of 22 transition metals missed by 0.4 eV per atom on average, and a compound carries its elements' errors in proportion.", "The states at the Fermi level are averaged over about 0.1 eV.", "A label such as C1 counts that element's sites, in the structure's order.", "Our list of phases has no other structure of this formula, so none was compared."], "values": {"formation_energy_eV_per_atom": -0.782, "energy_above_hull_meV_per_atom": 24, "cohesive_energy_eV_per_atom": 6.05, "band_gap_eV": 0.0, "states_at_fermi_level_per_eV_per_atom": 0.27, "unenhanced_sommerfeld_coefficient_mJ_per_K2_per_mol_of_atoms": 0.63, "density_g_per_cm3": 8.97, "volume_Å3_per_atom": 16.35, "magnetic_order": "none", "formation_energy_with_spin_orbit_eV_per_atom": -0.786, "band_gap_with_spin_orbit_eV": 0.0, "states_at_fermi_level_with_spin_orbit_per_eV_per_atom": 0.27, "dimensions_of_bonding": 3, "is_polar": false, "nearest_neighbours_Å": {"Ti–C": 2.16, "Hf–C": 2.24, "Ti–In": 3.03}, "neighbours": {"Hf": "3 C at 2.24 Å, 9 Hf (3 at 3.10 and 6 at 3.23 Å) and 3 In at 3.14 Å", "Ti": "3 C at 2.16 Å, 9 Ti (3 at 2.86 and 6 at 3.23 Å) and 3 In at 3.03 Å", "In": "3 Ti at 3.03 Å, 3 Hf at 3.14 Å and 6 In at 3.23 Å [anticuboctahedron]", "C1": "6 Hf at 2.24 Å [CHf₆ octahedron]", "C2": "6 Ti at 2.16 Å [CTi₆ octahedron, angles 83 to 97°]"}, "lowest_mixture_of_other_formulas": [{"formula": "Hf2InC", "space_group": "P6_3/mmc", "share_of_atoms": 0.5, "formation_energy_eV_per_atom": -0.819, "structure_is_from": "the Materials Project"}, {"formula": "Ti2InC", "space_group": "P6_3/mmc", "share_of_atoms": 0.5, "formation_energy_eV_per_atom": -0.794, "structure_is_from": "the Materials Project"}], "energy_above_that_mixture_meV_per_atom": 24}, "structure": {"cell": {"a": 3.231, "c": 14.463}, "sites": [["Hf", "2d", "1/3", "2/3", 0.0858], ["Ti", "2d", "1/3", "2/3", 0.4251], ["In", "2d", "1/3", "2/3", 0.7398], ["C", "1a", 0, 0, 0], ["C", "1b", 0, 0, 0.5]], "relaxed_in": "r²SCAN", "before_relaxation": {"source": "a calculated one from the Open Quantum Materials Database", "space_group": "P-3m1", "cell": {"a": 3.24, "c": 14.523}, "sites": [["Hf", "2d", "1/3", "2/3", 0.0856], ["Ti", "2d", "1/3", "2/3", 0.4254], ["In", "2d", "1/3", "2/3", 0.7392], ["C", "1a", 0, 0, 0], ["C", "1b", 0, 0, 0.5]]}}, "notes_on_the_results": {"notes": ["Through its 3 C, Hf shares edges with 3 Hf, and corners with 9 Hf (Hf–C–Hf 92 to 180°). Through its 3 C, Ti shares edges with 3 Ti, and corners with 9 Ti (Ti–C–Ti 97 to 180°). That count leaves out In.", "The formation energy is relative to hcp Hf, ω-Ti (lower in r²SCAN than its usual form), tetragonal In and graphite.", "No lower state came from starting with parallel spins.", "Its electrons could fill whole bands, but these overlap the next by at least 1.80 eV."]}, "run_times": {"relaxation_and_ground_state": ["The learned potential PET-MAD, first guess at the structure, which DFT may not use (8 atoms): 17 s on 4 vCPUs (Intel Xeon).", "r²SCAN single point, 5 runs (8 atoms): from 8 s (288 k-points, light settings) to 13 s (288 k-points, spin-polarised, light settings) on 4 vCPUs (AMD EPYC), summing to 54 s.", "r²SCAN relaxation (8 atoms, 288 k-points, 6 steps): 19 s on 4 vCPUs (AMD EPYC).", "r²SCAN single point with band energies (8 atoms, 432 k-points, bands at 221 k-points): 10 s on 16 vCPUs (AMD EPYC).", "r²SCAN single point with density of states (8 atoms, 162 k-points, 1,296-point k-mesh for the density of states): 17 s on 4 vCPUs (AMD EPYC).", "r²SCAN+SOC single point with density of states (8 atoms, 162 k-points, 1,296-point k-mesh for the density of states): 16 s on 16 vCPUs (AMD EPYC).", "Together these used 14 vCPU-minutes."]}}